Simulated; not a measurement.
{"material": "amorphous Sc₀.₅Si₀.₅O₁.₅N₀.₁₇ on GaN", "family": "amorphous insulators on GaN and silicon carbide", "design": {"channel": "GaN", "host": "Sc", "guest": "Si", "share": 0.5, "nitrogen": 0.1}, "what": "one periodic stack of amorphous Sc₀.₅Si₀.₅O₁.₅N₀.₁₇ and GaN(0001), with two interfaces", "formula": "Ga120Sc22H18N128O74Si22", "method": "Quenched from the melt with the learned potential PET-MAD, and partly relaxed in r²SCAN with the channel's inner planes held. The barriers use this stack's line-up, HSE06 edges for the channel, and dielectric-dependent PBE0 edges for the vibrating glass. The channel is two mirrored halves, whose backs are capped with hydrogen and face each other across a gap.", "check_against_measurements": {"summary": "Barriers for holes were compared with 18 photoemission values from three groups, mostly of simple oxides on GaN. A change of insulator within one group's values was 0.63 eV off, against 1.03 eV for predicting no change, but among the metal oxides alone it was hardly better than predicting no change. Barriers for electrons failed the same check (1.6 eV off, no better than no change), and oxynitrides, the interface's own dipole and the other properties are unchecked.", "properties": {"barrier for holes": {"bar": "missed, with an error in a change of 0.63 eV, where 0.5 was allowed and predicting no change gives 1.03", "least_change_taken_as_resolved": "0.65 eV"}}, "failed": {"barrier for electrons": "an error in a change of 1.63 eV, against a bar of 0.50 and 1.60 for predicting no change"}}, "known_limit": "Against 12 measured cases on GaN and SiC, ten of this method's conduction edges were within about 0.8 eV, as often high as low. MgO's was about 3 eV too low, and that of an oxide of Al and Ti 1.5 eV too high. So a change in the barrier for electrons between insulators was no better than predicting none.", "caveats": ["By our own rule, a cell is partly crystallised if its cations' strongest Bragg peak is over half a perfect crystal's. Glassy ones have 0.15 to 0.4 of it, and some lie between.", "The hybrid's gaps of these glasses can miss those of real films by about 2 eV either way. Silica's is 9.9 eV against a measured 8.9 (Afanas'ev and Stesmans, 2000), and MgO's barriers on GaN are 2.3 eV for holes and 0.1 for electrons, against a measured 1.2 and 2.8 (Supardan and colleagues, 2019)."], "against_photoemission": "This very pair wasn't compared. In the check's SiO₂ on GaN, the barrier for holes is within 0.1 eV of the median of 2 series of measurements (whose values span 1.2 eV). Nitrogen moves the valence edge, and this design may miss by another amount.", "quench_ps": 13.8, "partly_crystallised": false, "strongest_bragg_peak_of_the_cations": 0.253, "barriers_ev": {"electrons": 2.921, "holes": 0.503}, "r2scan_gap_at_one_k_point_ev": 1.498, "largest_force_left_ev_angstrom": 0.073, "structure_from_learned_potential": {"lattice_angstrom": [[9.567, 5.524, 0.0], [-9.567, 5.524, 0.0], [0.0, 0.0, 45.999]], "sites_fractional": [["Ga", 0.9996, 0.4964, 0.6078], ["Ga", 0.1721, 0.8377, 0.6098], ["Ga", 0.0033, 0.0059, 0.6109], ["Ga", 0.1715, 0.3403, 0.61], ["Ga", 0.3403, 0.6696, 0.6091], ["Ga", 0.3346, 0.1636, 0.6097], ["Ga", 0.5056, 0.5021, 0.6097], ["Ga", 0.6748, 0.843, 0.6099], ["Ga", 0.5026, 0.0033, 0.6087], ["Ga", 0.6698, 0.3329, 0.6113], ["Ga", 0.8446, 0.6686, 0.6098], ["Ga", 0.8366, 0.1663, 0.6058], ["N", 0.1681, 0.6675, 0.5969], ["N", 0.3337, 0.0002, 0.5945], ["N", 0.1715, 0.1722, 0.597], ["N", 0.3404, 0.5027, 0.5952], ["N", 0.506, 0.837, 0.5961], ["N", 0.5035, 0.3323, 0.5972], ["N", 0.6742, 0.6717, 0.5978], ["N", 0.8381, 0.0007, 0.5938], ["N", 0.6682, 0.1696, 0.5949], ["N", 0.8335, 0.4987, 0.5955], ["N", 0.0063, 0.8393, 0.5967], ["N", 0.0066, 0.3358, 0.5944], ["Ga", 0.167, 0.6672, 0.5537], ["Ga", 0.3331, 0.0, 0.5529], ["Ga", 0.1671, 0.1674, 0.554], ["Ga", 0.3341, 0.4999, 0.5533], ["Ga", 0.5012, 0.834, 0.5535], ["Ga", 0.5007, 0.3328, 0.554], ["Ga", 0.6678, 0.6677, 0.5542], ["Ga", 0.834, 0.9994, 0.5525], ["Ga", 0.6663, 0.1674, 0.553], ["Ga", 0.8325, 0.4993, 0.5532], ["Ga", 0.001, 0.8347, 0.5539], ["Ga", 0.0015, 0.3338, 0.5525], ["N", 0.0, 0.5, 0.5396], ["N", 0.1667, 0.8333, 0.5396], ["N", 0.0, 0.0, 0.5396], ["N", 0.1667, 0.3333, 0.5396], ["N", 0.3333, 0.6667, 0.5396], ["N", 0.3333, 0.1667, 0.5396], ["N", 0.5, 0.5, 0.5396], ["N", 0.6667, 0.8333, 0.5396], ["N", 0.5, 0.0, 0.5396], ["N", 0.6667, 0.3333, 0.5396], ["N", 0.8333, 0.6667, 0.5396], ["N", 0.8333, 0.1667, 0.5396], ["Ga", 0.0, 0.5, 0.497], ["Ga", 0.1667, 0.8333, 0.497], ["Ga", 0.0, 0.0, 0.497], ["Ga", 0.1667, 0.3333, 0.497], ["Ga", 0.3333, 0.6667, 0.497], ["Ga", 0.3333, 0.1667, 0.497], ["Ga", 0.5, 0.5, 0.497], ["Ga", 0.6667, 0.8333, 0.497], ["Ga", 0.5, 0.0, 0.497], ["Ga", 0.6667, 0.3333, 0.497], ["Ga", 0.8333, 0.6667, 0.497], ["Ga", 0.8333, 0.1667, 0.497], ["N", 0.1667, 0.6667, 0.4831], ["N", 0.3333, 1.0, 0.4831], ["N", 0.1667, 0.1667, 0.4831], ["N", 0.3333, 0.5, 0.4831], ["N", 0.5, 0.8333, 0.4831], ["N", 0.5, 0.3333, 0.4831], ["N", 0.6667, 0.6667, 0.4831], ["N", 0.8333, 1.0, 0.4831], ["N", 0.6667, 0.1667, 0.4831], ["N", 0.8333, 0.5, 0.4831], ["N", 0.0, 0.8333, 0.4831], ["N", 1.0, 0.3333, 0.4831], ["Ga", 0.1667, 0.6667, 0.4406], ["Ga", 0.3333, 1.0, 0.4406], ["Ga", 0.1667, 0.1667, 0.4406], ["Ga", 0.3333, 0.5, 0.4406], ["Ga", 0.5, 0.8333, 0.4406], ["Ga", 0.5, 0.3333, 0.4406], ["Ga", 0.6667, 0.6667, 0.4406], ["Ga", 0.8333, 1.0, 0.4406], ["Ga", 0.6667, 0.1667, 0.4406], ["Ga", 0.8333, 0.5, 0.4406], ["Ga", 0.0, 0.8333, 0.4406], ["Ga", 1.0, 0.3333, 0.4406], ["N", 0.0, 0.5, 0.4267], ["N", 0.1667, 0.8333, 0.4267], ["N", 0.0, 0.0, 0.4267], ["N", 0.1667, 0.3333, 0.4267], ["N", 0.3333, 0.6667, 0.4267], ["N", 0.3333, 0.1667, 0.4267], ["N", 0.5, 0.5, 0.4267], ["N", 0.6667, 0.8333, 0.4267], ["N", 0.5, 0.0, 0.4267], ["N", 0.6667, 0.3333, 0.4267], ["N", 0.8333, 0.6667, 0.4267], ["N", 0.8333, 0.1667, 0.4267], ["Ga", 0.0, 0.5, 0.3841], ["Ga", 0.1667, 0.8333, 0.3841], ["Ga", 0.0, 0.0, 0.3841], ["Ga", 0.1667, 0.3333, 0.3841], ["Ga", 0.3333, 0.6667, 0.3841], ["Ga", 0.3333, 0.1667, 0.3841], ["Ga", 0.5, 0.5, 0.3841], ["Ga", 0.6667, 0.8333, 0.3841], ["Ga", 0.5, 0.0, 0.3841], ["Ga", 0.6667, 0.3333, 0.3841], ["Ga", 0.8333, 0.6667, 0.3841], ["Ga", 0.8333, 0.1667, 0.3841], ["N", 0.1667, 0.6667, 0.3702], ["N", 0.3333, 1.0, 0.3702], ["N", 0.1667, 0.1667, 0.3702], ["N", 0.3333, 0.5, 0.3702], ["N", 0.5, 0.8333, 0.3702], ["N", 0.5, 0.3333, 0.3702], ["N", 0.6667, 0.6667, 0.3702], ["N", 0.8333, 1.0, 0.3702], ["N", 0.6667, 0.1667, 0.3702], ["N", 0.8333, 0.5, 0.3702], ["N", 0.0, 0.8333, 0.3702], ["N", 1.0, 0.3333, 0.3702], ["H", 0.3333, 1.0, 0.348], ["H", 0.1667, 0.1667, 0.348], ["H", 0.3333, 0.5, 0.348], ["H", 0.5, 0.8333, 0.348], ["H", 0.6667, 0.6667, 0.348], ["H", 0.6667, 0.1667, 0.348], ["H", 0.8333, 0.5, 0.348], ["H", 0.0, 0.8333, 0.348], ["H", 1.0, 0.3333, 0.348], ["Ga", 0.9989, 0.495, 0.0], ["Ga", 0.1647, 0.8317, 0.0074], ["Ga", 0.9973, 0.9981, 0.0021], ["Ga", 0.1585, 0.3282, 0.0007], ["Ga", 0.3349, 0.6621, 0.0019], ["Ga", 0.3267, 0.1674, 0.0011], ["Ga", 0.4911, 0.4947, 0.9955], ["Ga", 0.6627, 0.8306, 0.0004], ["Ga", 0.4996, 0.9964, 1.0], ["Ga", 0.6624, 0.331, 0.996], ["Ga", 0.8286, 0.665, 0.9992], ["Ga", 0.827, 0.164, 0.0022], ["N", 0.1658, 0.6641, 0.0134], ["N", 0.3316, 0.0006, 0.0133], ["N", 0.1613, 0.1637, 0.0155], ["N", 0.3272, 0.4923, 0.0141], ["N", 0.4988, 0.8312, 0.0157], ["N", 0.4965, 0.332, 0.0127], ["N", 0.6601, 0.6611, 0.0125], ["N", 0.8299, 0.996, 0.0143], ["N", 0.659, 0.1664, 0.0142], ["N", 0.8334, 0.4994, 0.0124], ["N", 0.9966, 0.8304, 0.0146], ["N", 0.9943, 0.3309, 0.0152], ["Ga", 0.1666, 0.6643, 0.0573], ["Ga", 0.3355, 0.0023, 0.057], ["Ga", 0.1665, 0.167, 0.0572], ["Ga", 0.3337, 0.4982, 0.0562], ["Ga", 0.5006, 0.8335, 0.0571], ["Ga", 0.5009, 0.3346, 0.0553], ["Ga", 0.6647, 0.665, 0.0555], ["Ga", 0.8323, 0.9993, 0.0568], ["Ga", 0.6653, 0.1677, 0.0562], ["Ga", 0.8326, 0.4991, 0.0554], ["Ga", 0.9977, 0.8326, 0.0576], ["Ga", 0.9996, 0.3331, 0.0571], ["N", 0.0, 0.5, 0.0704], ["N", 0.1667, 0.8333, 0.0704], ["N", 0.0, 0.0, 0.0704], ["N", 0.1667, 0.3333, 0.0704], ["N", 0.3333, 0.6667, 0.0704], ["N", 0.3333, 0.1667, 0.0704], ["N", 0.5, 0.5, 0.0704], ["N", 0.6667, 0.8333, 0.0704], ["N", 0.5, 0.0, 0.0704], ["N", 0.6667, 0.3333, 0.0704], ["N", 0.8333, 0.6667, 0.0704], ["N", 0.8333, 0.1667, 0.0704], ["Ga", 0.0, 0.5, 0.1129], ["Ga", 0.1667, 0.8333, 0.1129], ["Ga", 0.0, 0.0, 0.1129], ["Ga", 0.1667, 0.3333, 0.1129], ["Ga", 0.3333, 0.6667, 0.1129], ["Ga", 0.3333, 0.1667, 0.1129], ["Ga", 0.5, 0.5, 0.1129], ["Ga", 0.6667, 0.8333, 0.1129], ["Ga", 0.5, 0.0, 0.1129], ["Ga", 0.6667, 0.3333, 0.1129], ["Ga", 0.8333, 0.6667, 0.1129], ["Ga", 0.8333, 0.1667, 0.1129], ["N", 0.1667, 0.6667, 0.1268], ["N", 0.3333, 1.0, 0.1268], ["N", 0.1667, 0.1667, 0.1268], ["N", 0.3333, 0.5, 0.1268], ["N", 0.5, 0.8333, 0.1268], ["N", 0.5, 0.3333, 0.1268], ["N", 0.6667, 0.6667, 0.1268], ["N", 0.8333, 1.0, 0.1268], ["N", 0.6667, 0.1667, 0.1268], ["N", 0.8333, 0.5, 0.1268], ["N", 0.0, 0.8333, 0.1268], ["N", 1.0, 0.3333, 0.1268], ["Ga", 0.1667, 0.6667, 0.1694], ["Ga", 0.3333, 1.0, 0.1694], ["Ga", 0.1667, 0.1667, 0.1694], ["Ga", 0.3333, 0.5, 0.1694], ["Ga", 0.5, 0.8333, 0.1694], ["Ga", 0.5, 0.3333, 0.1694], ["Ga", 0.6667, 0.6667, 0.1694], ["Ga", 0.8333, 1.0, 0.1694], ["Ga", 0.6667, 0.1667, 0.1694], ["Ga", 0.8333, 0.5, 0.1694], ["Ga", 0.0, 0.8333, 0.1694], ["Ga", 1.0, 0.3333, 0.1694], ["N", 0.0, 0.5, 0.1833], ["N", 0.1667, 0.8333, 0.1833], ["N", 0.0, 0.0, 0.1833], ["N", 0.1667, 0.3333, 0.1833], ["N", 0.3333, 0.6667, 0.1833], ["N", 0.3333, 0.1667, 0.1833], ["N", 0.5, 0.5, 0.1833], ["N", 0.6667, 0.8333, 0.1833], ["N", 0.5, 0.0, 0.1833], ["N", 0.6667, 0.3333, 0.1833], ["N", 0.8333, 0.6667, 0.1833], ["N", 0.8333, 0.1667, 0.1833], ["Ga", 0.0, 0.5, 0.2258], ["Ga", 0.1667, 0.8333, 0.2258], ["Ga", 0.0, 0.0, 0.2258], ["Ga", 0.1667, 0.3333, 0.2258], ["Ga", 0.3333, 0.6667, 0.2258], ["Ga", 0.3333, 0.1667, 0.2258], ["Ga", 0.5, 0.5, 0.2258], ["Ga", 0.6667, 0.8333, 0.2258], ["Ga", 0.5, 0.0, 0.2258], ["Ga", 0.6667, 0.3333, 0.2258], ["Ga", 0.8333, 0.6667, 0.2258], ["Ga", 0.8333, 0.1667, 0.2258], ["N", 0.1667, 0.6667, 0.2398], ["N", 0.3333, 1.0, 0.2398], ["N", 0.1667, 0.1667, 0.2398], ["N", 0.3333, 0.5, 0.2398], ["N", 0.5, 0.8333, 0.2398], ["N", 0.5, 0.3333, 0.2398], ["N", 0.6667, 0.6667, 0.2398], ["N", 0.8333, 1.0, 0.2398], ["N", 0.6667, 0.1667, 0.2398], ["N", 0.8333, 0.5, 0.2398], ["N", 0.0, 0.8333, 0.2398], ["N", 1.0, 0.3333, 0.2398], ["H", 0.3333, 1.0, 0.2619], ["H", 0.1667, 0.1667, 0.2619], ["H", 0.3333, 0.5, 0.2619], ["H", 0.5, 0.8333, 0.2619], ["H", 0.6667, 0.6667, 0.2619], ["H", 0.6667, 0.1667, 0.2619], ["H", 0.8333, 0.5, 0.2619], ["H", 0.0, 0.8333, 0.2619], ["H", 1.0, 0.3333, 0.2619], ["Sc", 0.475, 0.3053, 0.936], ["Sc", 0.4207, 0.3104, 0.7627], ["O", 0.4929, 0.9608, 0.7678], ["O", 0.2456, 0.6563, 0.8613], ["O", 0.7181, 0.8276, 0.8976], ["O", 0.3269, 0.141, 0.6506], ["N", 0.9713, 0.5987, 0.8771], ["O", 0.1015, 0.7636, 0.7167], ["O", 0.5016, 0.0148, 0.861], ["O", 0.901, 0.2494, 0.8578], ["Sc", 0.4082, 0.6663, 0.8402], ["Si", 0.8013, 0.1408, 0.9305], ["O", 0.308, 0.4868, 0.8172], ["Si", 0.0706, 0.3929, 0.94], ["O", 0.8893, 0.5442, 0.7047], ["O", 0.9857, 0.161, 0.8118], ["Si", 0.4902, 0.8156, 0.9501], ["O", 0.0184, 0.4884, 0.9586], ["O", 0.4723, 0.007, 0.647], ["O", 0.8856, 0.0605, 0.9201], ["O", 0.1366, 0.4284, 0.7745], ["Sc", 0.2733, 0.8897, 0.7417], ["O", 0.0156, 0.003, 0.9614], ["N", 0.8072, 0.7191, 0.856], ["O", 0.4501, 0.2907, 0.7024], ["O", 0.2044, 0.3823, 0.6502], ["O", 0.0597, 0.3069, 0.7184], ["Si", 0.8511, 0.0326, 0.6624], ["O", 0.0815, 0.7072, 0.8254], ["O", 0.6477, 0.8349, 0.9594], ["O", 0.1868, 0.4563, 0.9147], ["Sc", 0.6602, 0.1659, 0.7693], ["O", 0.972, 0.4628, 0.6482], ["O", 0.8622, 0.6887, 0.7466], ["O", 0.1499, 0.1512, 0.9133], ["O", 0.6593, 0.7421, 0.7449], ["O", 0.5843, 0.3051, 0.7857], ["Sc", 0.2115, 0.0421, 0.8845], ["O", 0.3599, 0.1336, 0.8472], ["N", 0.1138, 0.2894, 0.9607], ["Si", 0.9102, 0.2503, 0.8214], ["Si", 0.339, 0.9997, 0.663], ["O", 0.6662, 0.0851, 0.9111], ["O", 0.9881, 0.422, 0.8193], ["O", 0.8937, 0.9979, 0.8578], ["O", 0.003, 0.5596, 0.7577], ["Si", 0.8929, 0.6953, 0.8852], ["O", 0.7035, 0.3278, 0.6529], ["O", 0.6045, 0.539, 0.7811], ["Sc", 0.0046, 0.1938, 0.888], ["O", 0.3545, 0.4559, 0.7548], ["O", 0.3049, 0.7091, 0.7543], ["O", 0.5253, 0.4963, 0.6499], ["Si", 0.2578, 0.5321, 0.6695], ["O", 0.8495, 0.692, 0.9595], ["O", 0.7594, 0.1936, 0.8072], ["Si", 0.7559, 0.8382, 0.8631], ["O", 0.2892, 0.1708, 0.9607], ["Si", 0.423, 0.801, 0.7791], ["Sc", 0.5731, 0.9209, 0.886], ["Sc", 0.5911, 0.5194, 0.874], ["O", 0.161, 0.5713, 0.6896], ["O", 0.4572, 0.5939, 0.8752], ["Sc", 0.0456, 0.6618, 0.675], ["O", 0.4606, 0.7772, 0.9161], ["O", 0.1945, 0.8683, 0.8662], ["N", 0.6642, 0.359, 0.9558], ["Sc", 0.3349, 0.31, 0.8345], ["O", 0.1409, 0.1732, 0.8573], ["O", 0.7817, 0.7933, 0.7978], ["Si", 0.7536, 0.7031, 0.7245], ["Si", 0.4393, 0.1493, 0.7169], ["O", 0.9278, 0.2994, 0.919], ["O", 0.9893, 0.0337, 0.6497], ["O", 0.7603, 0.5839, 0.9058], ["N", 0.5391, 0.4365, 0.8346], ["O", 0.464, 0.4719, 0.9561], ["Si", 0.8424, 0.3077, 0.6597], ["Sc", 0.3633, 0.349, 0.672], ["O", 0.8351, 0.295, 0.6948], ["Si", 0.2619, 0.4037, 0.7857], ["Sc", 0.1169, 0.5888, 0.7924], ["Sc", 0.2093, 0.4897, 0.7311], ["O", 0.4492, 0.4001, 0.9031], ["O", 0.9829, 0.8428, 0.9034], ["Sc", 0.7126, 0.6854, 0.6669], ["O", 0.3466, 0.6616, 0.6483], ["N", 0.3591, 1.0, 0.699], ["Sc", 0.8405, 0.4116, 0.8518], ["O", 0.8087, 0.1724, 0.7457], ["O", 0.4711, 0.9427, 0.9618], ["Si", 0.1395, 0.1565, 0.9485], ["O", 0.7992, 0.5158, 0.8154], ["O", 0.7187, 0.8727, 0.6505], ["N", 0.8358, 0.165, 0.646], ["O", 0.1784, 0.8627, 0.7788], ["Si", 0.9669, 0.6386, 0.7336], ["O", 0.7885, 0.15, 0.9642], ["O", 0.6583, 0.5566, 0.7059], ["O", 0.8669, 0.6645, 0.6498], ["Si", 0.1289, 0.7002, 0.8603], ["Sc", 0.6877, 0.3882, 0.6979], ["Si", 0.6341, 0.4445, 0.8061], ["Sc", 0.8316, 0.5173, 0.9399], ["Si", 0.022, 0.0673, 0.8333], ["O", 0.6216, 0.8375, 0.8484], ["Sc", 0.9051, 0.7365, 0.8155], ["O", 0.3356, 0.7782, 0.8094], ["O", 0.5206, 0.7358, 0.7899], ["O", 0.4088, 0.1347, 0.9005], ["Si", 0.6434, 0.7044, 0.7791], ["Si", 0.8936, 0.2074, 0.716], ["O", 0.8548, 0.0674, 0.6967], ["Sc", 0.3934, 0.5459, 0.9184], ["O", 0.0612, 0.9537, 0.8223], ["O", 0.3517, 0.1137, 0.7472], ["N", 0.2766, 0.2605, 0.7932], ["O", 0.6426, 0.2995, 0.8677], ["Sc", 0.8436, 0.8546, 0.9327], ["O", 0.34, 0.4956, 0.6947], ["O", 0.192, 0.853, 0.6514], ["O", 0.6053, 0.2281, 0.7269], ["Sc", 0.2446, 0.9209, 0.8179], ["O", 0.8253, 0.8089, 0.6982], ["O", 0.3685, 0.6643, 0.9629], ["Si", 0.4931, 0.1519, 0.8691]]}, "structure_after_r2scan": {"lattice_angstrom": [[9.567, 5.524, 0.0], [-9.567, 5.524, 0.0], [0.0, 0.0, 45.999]], "sites_fractional": [["Ga", 1.0, 0.497, 0.6084], ["Ga", 0.1727, 0.838, 0.6104], ["Ga", 0.0032, 0.0063, 0.6112], ["Ga", 0.1719, 0.3409, 0.6101], ["Ga", 0.3406, 0.6698, 0.6093], ["Ga", 0.3345, 0.1635, 0.6098], ["Ga", 0.5058, 0.5025, 0.6098], ["Ga", 0.675, 0.8438, 0.6099], ["Ga", 0.5029, 0.0039, 0.609], ["Ga", 0.6702, 0.3335, 0.6116], ["Ga", 0.8453, 0.6689, 0.6105], ["Ga", 0.8369, 0.1669, 0.6061], ["N", 0.1685, 0.6678, 0.5971], ["N", 0.3339, 0.0003, 0.5946], ["N", 0.1714, 0.1725, 0.5971], ["N", 0.3408, 0.5033, 0.5952], ["N", 0.506, 0.8375, 0.5961], ["N", 0.5038, 0.3325, 0.5972], ["N", 0.675, 0.6724, 0.5978], ["N", 0.8386, 0.0016, 0.5938], ["N", 0.6685, 0.1702, 0.595], ["N", 0.8341, 0.4993, 0.5957], ["N", 0.0069, 0.8399, 0.597], ["N", 0.0069, 0.3367, 0.5945], ["Ga", 0.1669, 0.6672, 0.5539], ["Ga", 0.333, 0.9999, 0.5531], ["Ga", 0.167, 0.1674, 0.5542], ["Ga", 0.3341, 0.5, 0.5534], ["Ga", 0.5012, 0.8342, 0.5537], ["Ga", 0.5007, 0.3328, 0.5541], ["Ga", 0.6681, 0.6678, 0.5543], ["Ga", 0.8341, 0.9996, 0.5526], ["Ga", 0.6662, 0.1674, 0.5532], ["Ga", 0.8326, 0.4994, 0.5535], ["Ga", 0.0011, 0.8348, 0.5542], ["Ga", 0.0016, 0.3341, 0.5528], ["N", 0.0, 0.5, 0.5396], ["N", 0.1667, 0.8333, 0.5396], ["N", 0.0, 0.0, 0.5396], ["N", 0.1667, 0.3333, 0.5396], ["N", 0.3333, 0.6667, 0.5396], ["N", 0.3333, 0.1667, 0.5396], ["N", 0.5, 0.5, 0.5396], ["N", 0.6667, 0.8333, 0.5396], ["N", 0.5, 0.0, 0.5396], ["N", 0.6667, 0.3333, 0.5396], ["N", 0.8333, 0.6667, 0.5396], ["N", 0.8333, 0.1667, 0.5396], ["Ga", 0.0, 0.5, 0.497], ["Ga", 0.1667, 0.8333, 0.497], ["Ga", 0.0, 0.0, 0.497], ["Ga", 0.1667, 0.3333, 0.497], ["Ga", 0.3333, 0.6667, 0.497], ["Ga", 0.3333, 0.1667, 0.497], ["Ga", 0.5, 0.5, 0.497], ["Ga", 0.6667, 0.8333, 0.497], ["Ga", 0.5, 0.0, 0.497], ["Ga", 0.6667, 0.3333, 0.497], ["Ga", 0.8333, 0.6667, 0.497], ["Ga", 0.8333, 0.1667, 0.497], ["N", 0.1667, 0.6667, 0.4831], ["N", 0.3333, 1.0, 0.4831], ["N", 0.1667, 0.1667, 0.4831], ["N", 0.3333, 0.5, 0.4831], ["N", 0.5, 0.8333, 0.4831], ["N", 0.5, 0.3333, 0.4831], ["N", 0.6667, 0.6667, 0.4831], ["N", 0.8333, 1.0, 0.4831], ["N", 0.6667, 0.1667, 0.4831], ["N", 0.8333, 0.5, 0.4831], ["N", 0.0, 0.8333, 0.4831], ["N", 1.0, 0.3333, 0.4831], ["Ga", 0.1667, 0.6667, 0.4406], ["Ga", 0.3333, 1.0, 0.4406], ["Ga", 0.1667, 0.1667, 0.4406], ["Ga", 0.3333, 0.5, 0.4406], ["Ga", 0.5, 0.8333, 0.4406], ["Ga", 0.5, 0.3333, 0.4406], ["Ga", 0.6667, 0.6667, 0.4406], ["Ga", 0.8333, 1.0, 0.4406], ["Ga", 0.6667, 0.1667, 0.4406], ["Ga", 0.8333, 0.5, 0.4406], ["Ga", 0.0, 0.8333, 0.4406], ["Ga", 1.0, 0.3333, 0.4406], ["N", 0.0, 0.5, 0.4267], ["N", 0.1667, 0.8333, 0.4267], ["N", 0.0, 0.0, 0.4267], ["N", 0.1667, 0.3333, 0.4267], ["N", 0.3333, 0.6667, 0.4267], ["N", 0.3333, 0.1667, 0.4267], ["N", 0.5, 0.5, 0.4267], ["N", 0.6667, 0.8333, 0.4267], ["N", 0.5, 0.0, 0.4267], ["N", 0.6667, 0.3333, 0.4267], ["N", 0.8333, 0.6667, 0.4267], ["N", 0.8333, 0.1667, 0.4267], ["Ga", 0.0, 0.5, 0.3841], ["Ga", 0.1667, 0.8333, 0.3841], ["Ga", 0.0, 0.0, 0.3841], ["Ga", 0.1667, 0.3333, 0.3841], ["Ga", 0.3333, 0.6667, 0.3841], ["Ga", 0.3333, 0.1667, 0.3841], ["Ga", 0.5, 0.5, 0.3841], ["Ga", 0.6667, 0.8333, 0.3841], ["Ga", 0.5, 0.0, 0.3841], ["Ga", 0.6667, 0.3333, 0.3841], ["Ga", 0.8333, 0.6667, 0.3841], ["Ga", 0.8333, 0.1667, 0.3841], ["N", 0.1667, 0.6667, 0.3702], ["N", 0.3333, 1.0, 0.3702], ["N", 0.1667, 0.1667, 0.3702], ["N", 0.3333, 0.5, 0.3702], ["N", 0.5, 0.8333, 0.3702], ["N", 0.5, 0.3333, 0.3702], ["N", 0.6667, 0.6667, 0.3702], ["N", 0.8333, 1.0, 0.3702], ["N", 0.6667, 0.1667, 0.3702], ["N", 0.8333, 0.5, 0.3702], ["N", 0.0, 0.8333, 0.3702], ["N", 1.0, 0.3333, 0.3702], ["H", 0.3333, 1.0, 0.348], ["H", 0.1667, 0.1667, 0.348], ["H", 0.3333, 0.5, 0.348], ["H", 0.5, 0.8333, 0.348], ["H", 0.6667, 0.6667, 0.348], ["H", 0.6667, 0.1667, 0.348], ["H", 0.8333, 0.5, 0.348], ["H", 0.0, 0.8333, 0.348], ["H", 1.0, 0.3333, 0.348], ["Ga", 0.9987, 0.4953, 0.9999], ["Ga", 0.1646, 0.8322, 0.0066], ["Ga", 0.9971, 0.9982, 0.002], ["Ga", 0.1577, 0.3283, 0.0006], ["Ga", 0.3342, 0.6619, 0.0016], ["Ga", 0.3265, 0.168, 0.0011], ["Ga", 0.4905, 0.4947, 0.9953], ["Ga", 0.6619, 0.8306, 0.0001], ["Ga", 0.4993, 0.996, 0.9996], ["Ga", 0.6619, 0.3314, 0.9957], ["Ga", 0.8287, 0.6652, 0.9989], ["Ga", 0.8261, 0.1632, 0.0021], ["N", 0.1654, 0.6645, 0.0135], ["N", 0.3317, 0.001, 0.0132], ["N", 0.161, 0.1642, 0.0156], ["N", 0.3269, 0.4926, 0.0142], ["N", 0.4983, 0.8308, 0.0156], ["N", 0.4961, 0.3326, 0.0128], ["N", 0.66, 0.6615, 0.0124], ["N", 0.8296, 0.9956, 0.0143], ["N", 0.6586, 0.166, 0.0142], ["N", 0.8335, 0.4997, 0.0124], ["N", 0.997, 0.8309, 0.0146], ["N", 0.9933, 0.3308, 0.0151], ["Ga", 0.1665, 0.6645, 0.057], ["Ga", 0.3355, 0.0023, 0.0568], ["Ga", 0.1664, 0.1671, 0.0572], ["Ga", 0.3336, 0.4983, 0.0561], ["Ga", 0.5006, 0.8336, 0.057], ["Ga", 0.5008, 0.3347, 0.0551], ["Ga", 0.6645, 0.665, 0.0553], ["Ga", 0.8322, 0.9992, 0.0566], ["Ga", 0.6651, 0.1676, 0.056], ["Ga", 0.8326, 0.4992, 0.0553], ["Ga", 0.9977, 0.8326, 0.0573], ["Ga", 0.9995, 0.333, 0.0569], ["N", 0.0, 0.5, 0.0704], ["N", 0.1667, 0.8333, 0.0704], ["N", 0.0, 0.0, 0.0704], ["N", 0.1667, 0.3333, 0.0704], ["N", 0.3333, 0.6667, 0.0704], ["N", 0.3333, 0.1667, 0.0704], ["N", 0.5, 0.5, 0.0704], ["N", 0.6667, 0.8333, 0.0704], ["N", 0.5, 0.0, 0.0704], ["N", 0.6667, 0.3333, 0.0704], ["N", 0.8333, 0.6667, 0.0704], ["N", 0.8333, 0.1667, 0.0704], ["Ga", 0.0, 0.5, 0.1129], ["Ga", 0.1667, 0.8333, 0.1129], ["Ga", 0.0, 0.0, 0.1129], ["Ga", 0.1667, 0.3333, 0.1129], ["Ga", 0.3333, 0.6667, 0.1129], ["Ga", 0.3333, 0.1667, 0.1129], ["Ga", 0.5, 0.5, 0.1129], ["Ga", 0.6667, 0.8333, 0.1129], ["Ga", 0.5, 0.0, 0.1129], ["Ga", 0.6667, 0.3333, 0.1129], ["Ga", 0.8333, 0.6667, 0.1129], ["Ga", 0.8333, 0.1667, 0.1129], ["N", 0.1667, 0.6667, 0.1268], ["N", 0.3333, 1.0, 0.1268], ["N", 0.1667, 0.1667, 0.1268], ["N", 0.3333, 0.5, 0.1268], ["N", 0.5, 0.8333, 0.1268], ["N", 0.5, 0.3333, 0.1268], ["N", 0.6667, 0.6667, 0.1268], ["N", 0.8333, 1.0, 0.1268], ["N", 0.6667, 0.1667, 0.1268], ["N", 0.8333, 0.5, 0.1268], ["N", 0.0, 0.8333, 0.1268], ["N", 1.0, 0.3333, 0.1268], ["Ga", 0.1667, 0.6667, 0.1694], ["Ga", 0.3333, 1.0, 0.1694], ["Ga", 0.1667, 0.1667, 0.1694], ["Ga", 0.3333, 0.5, 0.1694], ["Ga", 0.5, 0.8333, 0.1694], ["Ga", 0.5, 0.3333, 0.1694], ["Ga", 0.6667, 0.6667, 0.1694], ["Ga", 0.8333, 1.0, 0.1694], ["Ga", 0.6667, 0.1667, 0.1694], ["Ga", 0.8333, 0.5, 0.1694], ["Ga", 0.0, 0.8333, 0.1694], ["Ga", 1.0, 0.3333, 0.1694], ["N", 0.0, 0.5, 0.1833], ["N", 0.1667, 0.8333, 0.1833], ["N", 0.0, 0.0, 0.1833], ["N", 0.1667, 0.3333, 0.1833], ["N", 0.3333, 0.6667, 0.1833], ["N", 0.3333, 0.1667, 0.1833], ["N", 0.5, 0.5, 0.1833], ["N", 0.6667, 0.8333, 0.1833], ["N", 0.5, 0.0, 0.1833], ["N", 0.6667, 0.3333, 0.1833], ["N", 0.8333, 0.6667, 0.1833], ["N", 0.8333, 0.1667, 0.1833], ["Ga", 0.0, 0.5, 0.2258], ["Ga", 0.1667, 0.8333, 0.2258], ["Ga", 0.0, 0.0, 0.2258], ["Ga", 0.1667, 0.3333, 0.2258], ["Ga", 0.3333, 0.6667, 0.2258], ["Ga", 0.3333, 0.1667, 0.2258], ["Ga", 0.5, 0.5, 0.2258], ["Ga", 0.6667, 0.8333, 0.2258], ["Ga", 0.5, 0.0, 0.2258], ["Ga", 0.6667, 0.3333, 0.2258], ["Ga", 0.8333, 0.6667, 0.2258], ["Ga", 0.8333, 0.1667, 0.2258], ["N", 0.1667, 0.6667, 0.2398], ["N", 0.3333, 1.0, 0.2398], ["N", 0.1667, 0.1667, 0.2398], ["N", 0.3333, 0.5, 0.2398], ["N", 0.5, 0.8333, 0.2398], ["N", 0.5, 0.3333, 0.2398], ["N", 0.6667, 0.6667, 0.2398], ["N", 0.8333, 1.0, 0.2398], ["N", 0.6667, 0.1667, 0.2398], ["N", 0.8333, 0.5, 0.2398], ["N", 0.0, 0.8333, 0.2398], ["N", 1.0, 0.3333, 0.2398], ["H", 0.3333, 1.0, 0.2619], ["H", 0.1667, 0.1667, 0.2619], ["H", 0.3333, 0.5, 0.2619], ["H", 0.5, 0.8333, 0.2619], ["H", 0.6667, 0.6667, 0.2619], ["H", 0.6667, 0.1667, 0.2619], ["H", 0.8333, 0.5, 0.2619], ["H", 0.0, 0.8333, 0.2619], ["H", 1.0, 0.3333, 0.2619], ["Sc", 0.4733, 0.3049, 0.9358], ["Sc", 0.4197, 0.3108, 0.7641], ["O", 0.4928, 0.9565, 0.7672], ["O", 0.2447, 0.6568, 0.8618], ["O", 0.7138, 0.8256, 0.8982], ["O", 0.3262, 0.1409, 0.6506], ["N", 0.9699, 0.5998, 0.8772], ["O", 0.1044, 0.7631, 0.718], ["O", 0.5023, 0.0213, 0.8607], ["O", 0.8971, 0.2486, 0.8588], ["Sc", 0.4045, 0.6634, 0.8396], ["Si", 0.7966, 0.137, 0.9307], ["O", 0.2899, 0.4844, 0.8165], ["Si", 0.066, 0.3902, 0.94], ["O", 0.8921, 0.5449, 0.7066], ["O", 0.9812, 0.1585, 0.8127], ["Si", 0.4859, 0.8125, 0.9497], ["O", 0.0197, 0.4897, 0.9587], ["O", 0.4732, 0.0082, 0.6472], ["O", 0.8861, 0.0627, 0.9199], ["O", 0.1258, 0.4201, 0.7731], ["Sc", 0.2773, 0.8947, 0.7426], ["O", 0.0149, 0.0036, 0.9615], ["N", 0.8038, 0.7183, 0.8567], ["O", 0.4569, 0.2939, 0.7014], ["O", 0.2042, 0.3823, 0.6501], ["O", 0.058, 0.3073, 0.7176], ["Si", 0.8495, 0.032, 0.6626], ["O", 0.0829, 0.7081, 0.8255], ["O", 0.6427, 0.8309, 0.9593], ["O", 0.1759, 0.4416, 0.9132], ["Sc", 0.6586, 0.1632, 0.7697], ["O", 0.9724, 0.4634, 0.6487], ["O", 0.8643, 0.6988, 0.7464], ["O", 0.15, 0.1511, 0.9136], ["O", 0.6542, 0.7395, 0.7449], ["O", 0.5795, 0.299, 0.7874], ["Sc", 0.2095, 0.0422, 0.8848], ["O", 0.3572, 0.1375, 0.8481], ["N", 0.1117, 0.2891, 0.9608], ["Si", 0.9041, 0.246, 0.8223], ["Si", 0.34, 0.0007, 0.6634], ["O", 0.6604, 0.0793, 0.9116], ["O", 0.9828, 0.4178, 0.8199], ["O", 0.889, 0.9963, 0.8585], ["O", 0.9979, 0.5701, 0.7616], ["Si", 0.8904, 0.6947, 0.8855], ["O", 0.7042, 0.3296, 0.6529], ["O", 0.6023, 0.5328, 0.7802], ["Sc", 0.0087, 0.2025, 0.8889], ["O", 0.3482, 0.4511, 0.7551], ["O", 0.2979, 0.7035, 0.7559], ["O", 0.5255, 0.4971, 0.6498], ["Si", 0.2589, 0.5316, 0.6696], ["O", 0.8522, 0.6921, 0.9595], ["O", 0.7533, 0.1877, 0.8081], ["Si", 0.7526, 0.8375, 0.8637], ["O", 0.2887, 0.172, 0.961], ["Si", 0.421, 0.798, 0.7796], ["Sc", 0.5667, 0.9201, 0.8854], ["Sc", 0.5901, 0.5184, 0.8736], ["O", 0.1642, 0.5734, 0.6898], ["O", 0.4499, 0.5879, 0.8747], ["Sc", 0.0468, 0.6629, 0.6766], ["O", 0.4565, 0.7745, 0.9158], ["O", 0.1945, 0.8686, 0.8671], ["N", 0.6642, 0.3586, 0.9557], ["Sc", 0.3278, 0.3125, 0.835], ["O", 0.1363, 0.1732, 0.858], ["O", 0.7754, 0.7851, 0.7981], ["Si", 0.7529, 0.7072, 0.7243], ["Si", 0.4428, 0.1534, 0.717], ["O", 0.9191, 0.2986, 0.9201], ["O", 0.9868, 0.0312, 0.65], ["O", 0.7574, 0.5819, 0.906], ["N", 0.5313, 0.4406, 0.834], ["O", 0.4617, 0.4714, 0.9561], ["Si", 0.842, 0.3084, 0.66], ["Sc", 0.3646, 0.3483, 0.6719], ["O", 0.8328, 0.2948, 0.6951], ["Si", 0.2508, 0.397, 0.7853], ["Sc", 0.1185, 0.582, 0.7938], ["Sc", 0.2095, 0.489, 0.731], ["O", 0.4468, 0.3995, 0.9029], ["O", 0.9795, 0.8417, 0.9039], ["Sc", 0.7107, 0.6861, 0.6668], ["O", 0.3499, 0.6609, 0.6484], ["N", 0.3606, 0.0036, 0.6992], ["Sc", 0.8387, 0.4126, 0.8522], ["O", 0.8089, 0.1726, 0.7461], ["O", 0.4662, 0.9387, 0.9618], ["Si", 0.1388, 0.1568, 0.9486], ["O", 0.7937, 0.5134, 0.8169], ["O", 0.7167, 0.8734, 0.6503], ["N", 0.8362, 0.1659, 0.6462], ["O", 0.1913, 0.8806, 0.7798], ["Si", 0.9676, 0.6432, 0.7353], ["O", 0.7819, 0.1392, 0.9645], ["O", 0.6615, 0.56, 0.7058], ["O", 0.8665, 0.6649, 0.6504], ["Si", 0.1281, 0.7012, 0.8606], ["Sc", 0.6908, 0.3906, 0.6986], ["Si", 0.6299, 0.4418, 0.8067], ["Sc", 0.8311, 0.517, 0.9393], ["Si", 0.0172, 0.0647, 0.8343], ["O", 0.6172, 0.8348, 0.849], ["Sc", 0.9036, 0.7352, 0.8159], ["O", 0.3387, 0.7814, 0.8102], ["O", 0.5144, 0.727, 0.7901], ["O", 0.4073, 0.1348, 0.9011], ["Si", 0.6386, 0.6979, 0.7789], ["Si", 0.892, 0.2073, 0.7161], ["O", 0.8515, 0.0667, 0.6968], ["Sc", 0.3881, 0.542, 0.9171], ["O", 0.0569, 0.9507, 0.8239], ["O", 0.3552, 0.119, 0.7471], ["N", 0.27, 0.2583, 0.7939], ["O", 0.6391, 0.3057, 0.8684], ["Sc", 0.8424, 0.8559, 0.9324], ["O", 0.34, 0.4931, 0.6947], ["O", 0.1933, 0.8529, 0.6518], ["O", 0.6078, 0.2319, 0.7278], ["Sc", 0.2472, 0.9237, 0.8191], ["O", 0.821, 0.8127, 0.6979], ["O", 0.3628, 0.6619, 0.9626], ["Si", 0.4913, 0.1562, 0.8695]]}, "definitions": "The barrier for holes is the channel's valence edge less the insulator's, and that for electrons is the insulator's conduction edge less the channel's. By our own rule, the glass's valence edge passes over one filled level for every 20 anions, which in oxides usually puts it 0.2 to 0.7 eV under the highest, and with nitrogen can put it further. Its conduction edge passes over up to as many empty levels that are spread over fewer than ten atoms.", "run_times": ["r²SCAN and HSE06 on the channel's crystal (4 atoms): 11 s on 16 vCPUs (Intel Xeon).", "melt, quench and vibrations of the glass with PET-MAD, 6 runs (112 atoms): 2,454 to 2,756 s each on 4 vCPUs (AMD EPYC).", "r²SCAN relaxation of the glass in the DFT code, 6 runs (112 atoms): 258 to 457 s each on 16 vCPUs (Intel Xeon).", "levels of the glass in the DFT code, once with HSE06 and twice with dielectric-dependent PBE0, 6 runs (112 atoms): 338 to 766 s each on 16 vCPUs (Intel Xeon).", "melt and quench of the insulator on the channel with PET-MAD, 10 runs (294 atoms): 1,019 to 3,264 s each on 16 vCPUs (AMD EPYC, Intel Xeon).", "r²SCAN relaxation of the stack in the DFT code, 10 runs (384 atoms): 346 to 936 s each on 16 vCPUs (Intel Xeon)."]}